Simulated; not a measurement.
{"material": "amorphous Si₃N₄", "defect": "Ir in place of Si", "method": "These results are calculated by density functional theory, in the hybrid HSE06 unless a key names another functional. The film is modelled by 6 periodic cells, with no surface, which were chosen from 32 for a low energy, a wide gap and few dangling bonds. First learned NEP potentials quenched them from the melt at about 20 K/ps and a chosen density, with springs against gas molecules, and the learned PET-MAD-S 1.6 annealed those. r²SCAN then aged each by keeping whichever of over 100 local disturbances lowered it, and r²SCAN+rVV10 relaxed it to zero stress. Plain r²SCAN then relaxed its atoms once more. Each site is a random Si atom of a cell. The film only relaxes about the defect, and isn't melted or annealed with it, so an impurity that was there during growth may be bonded otherwise. Our plane-wave PAW DFT code relaxed each charge at fixed volume and spin, first in r²SCAN (500 eV) from distorted starts and from the neighbouring charges' structures, and then in HSE06 (450 eV) from the best of those, at Γ. Spin–orbit coupling and zero-point motion are left out. Charged cells have Kumagai and Oba's correction, and vertical levels that of Gake et al., both in our own code, with the film's dielectric constants from perturbation theory in r²SCAN, at Γ in one to three of its cells.", "known_error": "In our tests, mostly on vacancies, H and main-group guests in oxides and nitrides, a site's thermodynamic level in HSE06 moved by 0.05 eV in VASP at the same structures (root mean square), by 0.2 in a cell four times as large, and by 0.2 with 60% more starts, which moved a mean of six sites by 0.1. Most hardly moved, and a few by 1 eV or more. Those starts moved HSE06's vertical levels by 0.4 eV, and formation energies in both HSE06 and r²SCAN by 0.2, apart from two sites in Si₃N₄. Where we compared them, HSE06's gaps of such cells lay from about 1.5 eV under measured ones (SiO₂ and AlN) to about 1 over (Nb₂O₅), so whether a level near an edge is in a real film's gap isn't settled.", "check_against_measurements": "We found no measured level of an identified defect in an amorphous nitride. In HSE06, eleven vertical levels in amorphous oxides were 0.9 eV from measured absorption, photoemission and detrapping energies (root mean square), which misses our bar of 0.6, though an absorption also has the attraction that these leave out. The error in a change was 1.2 eV, against 2.1 for predicting none. HSE06's thermodynamic levels in two silicate glasses failed against redox potentials in melts: under 80% of pairs were in order, and changes were worse than predicting none. A melt compensates each charge and these cells don't, and the errors follow the defect's charge, by about 1 eV for each unit.", "definitions": "A level is the Fermi level at which two relaxed charges are equal in energy, whatever barrier lies between them. A vertical level keeps the atoms of its first charge, and has no attraction between electron and hole. Each method's edges are its own highest filled and lowest empty levels of the same cell with nothing added. They can be tail states, and they and the film's own traps can lie on the miscoordinated atoms that a fast quench leaves. U is the level at which a charge gains an electron less that at which it loses one. It is given only at sites where every carrier is on or beside the defect, and the spin on the Ir changes in both steps with no bond between anions made or broken, so its mean needn't be the difference of the mean levels. A carrier counts as spread if under about half of it lies in a sphere of 15 atoms' volume. So small a cell can't hold a shallow, hydrogen-like state. A state with no unpaired electron is spin-restricted. Each method has its own state of each charge, which is the lowest that it found, except that one with a spread carrier has to be 0.7 eV lower to count, and one with a carrier trapped elsewhere 0.5 eV. Charges that weren't tried can be lower, as the film itself can trap further carriers. A bond is any contact within 0.45 Å of the covalent radii's sum that no third atom bridges at over 80°. Formation energies have the Fermi level at the method's own valence edge, and exchange atoms with fcc Ir and Si. They leave out what the glass itself gained, where undoing the defect shows a gain. If the Ir held all the change, its formal valence would be the charge plus 4. An atom's spin or share is that in its Voronoi cell.", "charges_tried": ["+1", "0", "−1", "−2", "−3"], "site": "5 of 6", "place_angstrom": [8.87, 2.61, 2.54], "bonds_of_the_Si_that_was_there_in_r2scan": "N at 1.68, N at 1.75, N at 1.76, N at 1.82 Å", "the_host_cells_atoms_by_number_of_bonds_in_r2scan": {"N": {"3": 62, "4": 2}, "Si": {"4": 46, "5": 2}}, "structure_before_relaxing_made_from_the_r2scan_host": {"lattice_angstrom": [[10.525, -0.231, 0.111], [-0.231, 10.888, -0.115], [0.111, -0.115, 10.634]], "positions_angstrom": {"N1": [6.14, 2.13, 5.63], "N2": [4.15, 8.65, 9.41], "N3": [0.0, 9.87, 6.11], "N4": [9.1, 1.1, 1.69], "N5": [2.66, 4.14, 2.03], "N6": [0.7, 3.73, 5.88], "N7": [0.6, 5.98, 2.21], "N8": [2.1, 9.37, 7.78], "N9": [10.3, 8.04, 4.06], "N10": [5.44, 8.87, 4.57], "N11": [0.12, 5.37, 7.87], "N12": [2.52, 6.54, 8.42], "N13": [10.25, 6.74, 10.46], "N14": [2.95, 8.1, 3.12], "N15": [2.86, 10.4, 5.28], "N16": [4.92, 2.4, 8.09], "N17": [0.61, 7.28, 6.35], "N18": [9.26, -0.08, 9.71], "N19": [9.66, 2.34, 9.97], "N20": [4.09, 3.38, 10.2], "N21": [3.01, 10.22, 1.38], "N22": [3.93, 6.18, 0.25], "N23": [1.98, 7.76, 0.43], "N24": [7.97, 9.68, 3.12], "N25": [8.22, 8.2, 5.68], "N26": [0.35, 0.19, 3.72], "N27": [6.12, 10.61, 1.55], "N28": [1.26, 1.12, 6.49], "N29": [5.15, 4.62, 6.05], "N30": [10.47, 2.83, 3.38], "N31": [7.03, 5.16, 3.85], "N32": [1.1, 1.26, 0.99], "N33": [8.49, 5.02, 9.68], "N34": [3.44, 2.35, 5.84], "N35": [2.41, 1.85, 3.49], "N36": [1.78, 5.57, 4.56], "N37": [8.13, 8.81, 0.47], "N38": [6.83, 9.54, 8.66], "N39": [6.42, 5.4, 0.99], "N40": [5.69, 7.95, 1.97], "N41": [5.95, 7.3, 7.39], "N42": [8.55, 3.98, 1.61], "N43": [3.24, 7.78, 5.89], "N44": [8.38, 3.35, 5.62], "N45": [6.32, 7.19, 10.03], "N46": [8.67, 6.76, 2.26], "N47": [4.72, 10.14, 7.23], "N48": [7.15, 2.58, 10.06], "N49": [4.84, 0.74, 3.73], "N50": [4.03, 1.66, 1.36], "N51": [7.44, 1.88, 3.26], "N52": [3.21, 0.65, 9.47], "N53": [7.64, 5.71, 6.67], "N54": [7.04, 10.66, 5.75], "N55": [5.97, 4.81, 8.76], "N56": [2.23, 3.36, 8.13], "N57": [9.67, 5.49, 4.77], "N58": [7.55, 1.21, 7.78], "N59": [4.93, 3.42, 3.47], "N60": [4.44, 6.27, 3.86], "N61": [1.66, 4.91, 10.36], "N62": [8.75, 7.65, 8.43], "N63": [0.15, 9.09, 1.59], "N64": [9.34, 1.27, 5.51], "Si65": [6.0, 5.54, 7.22], "Si66": [1.6, 10.38, 6.49], "Si67": [8.34, 9.19, 9.41], "Si68": [9.95, 9.41, 3.14], "Si69": [3.11, 4.68, 0.42], "Si70": [2.07, 8.8, 1.75], "Si71": [3.39, 1.04, 4.69], "Si72": [2.76, 0.76, 0.57], "Si73": [5.68, 3.25, 9.38], "Si74": [6.94, 5.61, 9.91], "Si75": [6.44, 10.62, 7.35], "Si76": [1.4, 4.75, 3.05], "Si77": [4.68, 0.23, 2.08], "Si78": [8.56, 3.54, 10.53], "Si79": [7.62, 5.35, 2.2], "Si80": [7.73, 0.42, 2.46], "Si81": [8.31, 1.43, 9.26], "Si82": [0.03, 0.45, 5.46], "Si83": [3.52, 10.02, 8.53], "Si84": [10.05, 1.04, 0.24], "Si85": [0.92, 6.4, 0.55], "Si86": [4.72, 7.88, 3.34], "Si87": [3.43, 2.38, 8.95], "Si88": [5.4, 6.75, 0.8], "Si89": [5.9, 2.08, 3.99], "Si90": [7.67, 7.37, 7.05], "Si91": [4.92, 2.91, 6.47], "Si92": [7.75, 1.63, 6.09], "Si93": [7.14, 9.31, 4.81], "Si94": [3.21, 7.25, 9.87], "Si95": [9.61, 6.15, 8.97], "Si96": [9.91, 2.84, 5.18], "Si97": [3.59, 2.8, 2.58], "Si98": [9.41, 7.81, 1.01], "Si99": [4.15, 9.3, 5.74], "Si100": [8.1, 4.95, 5.23], "Si101": [0.47, 5.53, 5.91], "Si102": [5.34, 4.91, 4.3], "Si103": [2.08, 7.7, 7.17], "Si104": [0.91, 1.52, 2.78], "Si105": [9.96, 6.51, 3.39], "Si106": [2.89, 6.87, 4.43], "Si107": [6.92, 9.07, 1.65], "Si108": [1.61, 4.97, 8.63], "Si109": [10.02, 8.13, 5.72], "Si110": [5.72, 8.21, 8.82], "Si111": [1.89, 2.71, 6.55], "Ir112": [8.87, 2.61, 2.54]}}, "gap_in_hse06_ev": 4.1, "gap_in_r2scan_ev": 3.12, "levels": [{"charges": "+1/0", "above_valence_edge_in_hse06_ev": 0.59, "below_conduction_edge_in_hse06_ev": 3.51, "above_valence_edge_in_r2scan_ev": 0.2}, {"charges": "0/−1", "above_valence_edge_in_hse06_ev": 1.47, "below_conduction_edge_in_hse06_ev": 2.64, "above_valence_edge_in_r2scan_ev": 0.99}, {"charges": "−1/−2", "above_valence_edge_in_hse06_ev": 3.29, "below_conduction_edge_in_hse06_ev": 0.82, "above_valence_edge_in_r2scan_ev": 2.37}, {"charges": "−2/−3", "above_valence_edge_in_hse06_ev": 2.79, "below_conduction_edge_in_hse06_ev": 1.31, "above_valence_edge_in_r2scan_ev": 2.17}, {"charges": "−1/−3", "above_valence_edge_in_hse06_ev": 3.04, "below_conduction_edge_in_hse06_ev": 1.06, "above_valence_edge_in_r2scan_ev": 2.27}], "vertical_levels": [{"from_charge": "+1", "to_charge": "0", "above_valence_edge_in_hse06_ev": 1.42, "below_conduction_edge_in_hse06_ev": 2.68}, {"from_charge": "0", "to_charge": "+1", "above_valence_edge_in_hse06_ev": -0.02, "below_conduction_edge_in_hse06_ev": 4.12, "notes_on_hse06": ["Here it lies within the valence band."]}, {"from_charge": "0", "to_charge": "−1", "above_valence_edge_in_hse06_ev": 2.25, "below_conduction_edge_in_hse06_ev": 1.85}, {"from_charge": "−1", "to_charge": "0", "above_valence_edge_in_hse06_ev": 0.7, "below_conduction_edge_in_hse06_ev": 3.41}, {"from_charge": "−1", "to_charge": "−2", "above_valence_edge_in_hse06_ev": 4.39, "below_conduction_edge_in_hse06_ev": -0.29, "notes_on_hse06": ["Here it lies within the conduction band."]}, {"from_charge": "−2", "to_charge": "−1", "above_valence_edge_in_hse06_ev": 1.6, "below_conduction_edge_in_hse06_ev": 2.5}, {"from_charge": "−2", "to_charge": "−3", "above_valence_edge_in_hse06_ev": 4.13, "below_conduction_edge_in_hse06_ev": -0.02, "notes_on_hse06": ["Here it lies within the conduction band."]}, {"from_charge": "−3", "to_charge": "−2", "above_valence_edge_in_hse06_ev": 1.82, "below_conduction_edge_in_hse06_ev": 2.28}], "u_by_charge_in_hse06_ev": {"0": 0.88, "−1": 1.82, "−2": -0.49}, "gained_by_the_glass_itself_in_hse06_ev": 0.29, "gained_by_the_glass_itself_in_r2scan_ev": 0.31, "states_in_hse06": [{"charge": "+1", "unpaired_electrons": 2, "carriers": "on or beside the defect", "lowest_of_the_charges_tried_at_fermi_levels": "below 0.59 eV", "formation_energy_in_r2scan_ev": 4.82, "correction_included_in_hse06_ev": 0.39, "bonds_of_the_added_Ir": "N at 1.89, N at 1.90, N at 1.99, N at 2.07, N at 2.14 Å", "atoms_with_most_spin": [{"atom": "Ir112", "spin": 0.68}, {"atom": "N44", "spin": 0.5, "from_the_added_atom_angstrom": 2.0, "bonds": "Si at 1.69, Si at 1.71, Ir at 1.99 Å"}, {"atom": "N42", "spin": 0.26, "from_the_added_atom_angstrom": 1.9, "bonds": "Si at 1.79, Si at 1.82, Ir at 1.89 Å"}, {"atom": "N51", "spin": 0.16, "from_the_added_atom_angstrom": 1.9, "bonds": "Si at 1.66, Si at 1.71, Ir at 1.90 Å"}], "other_minima": [{"uncorrected_energy_over_this_in_hse06_ev": 0.27, "unpaired_electrons": 0}], "unpaired_electrons_tried_in_either_method": [0, 2, 4], "starts": {"HSE06": 2, "r²SCAN": 20}, "largest_force_ev_per_angstrom": 0.034, "relaxed_positions_of_atoms_that_moved_over_0.15_angstrom": {"N1": [6.36, 2.18, 5.55], "N4": [8.77, 1.17, 1.34], "N18": [9.52, -0.3, 9.56], "N19": [9.68, 2.22, 9.76], "N24": [7.95, 9.46, 3.19], "N26": [0.16, 0.3, 3.68], "N27": [5.96, 10.71, 1.23], "N30": [10.82, 2.92, 3.37], "N31": [6.92, 5.36, 3.79], "N33": [8.5, 4.87, 9.68], "N40": [5.69, 8.1, 1.94], "N41": [6.0, 7.15, 7.4], "N44": [8.61, 3.6, 4.54], "N48": [6.97, 2.45, 10.46], "N51": [6.96, 2.02, 2.71], "N53": [7.68, 5.5, 6.64], "N54": [7.09, 10.47, 5.81], "N57": [9.7, 5.68, 4.82], "N59": [4.82, 3.42, 3.58], "N62": [8.75, 7.5, 8.45], "N64": [9.27, 1.48, 5.53], "Si67": [8.38, 9.01, 9.41], "Si68": [9.79, 9.45, 3.12], "Si75": [6.42, 10.45, 7.4], "Si78": [8.55, 3.37, 10.5], "Si80": [7.05, 1.33, 1.15], "Si81": [8.85, 1.07, 8.84], "Si90": [7.72, 7.2, 7.05], "Si92": [7.68, 1.23, 6.06], "Si93": [7.15, 9.15, 4.74], "Si96": [10.09, 2.93, 5.02], "Si100": [8.08, 5.14, 5.04], "Si107": [6.96, 9.32, 1.71], "Ir112": [8.77, 2.6, 2.83]}}, {"charge": "0", "unpaired_electrons": 1, "carriers": "on or beside the defect", "lowest_of_the_charges_tried_at_fermi_levels": "above 0.59 eV and below 1.47 eV", "formation_energy_in_r2scan_ev": 5.02, "bonds_of_the_added_Ir": "N at 1.96, N at 1.97, N at 1.97, N at 2.06, N at 2.16 Å", "atoms_with_most_spin": [{"atom": "N44", "spin": 0.41, "from_the_added_atom_angstrom": 2.0, "bonds": "Si at 1.68, Si at 1.69, Ir at 1.97 Å"}, {"atom": "Ir112", "spin": 0.37}], "unpaired_electrons_tried_in_either_method": [1, 3, 5], "starts": {"HSE06": 1, "r²SCAN": 16}, "largest_force_ev_per_angstrom": 0.027, "relaxed_positions_of_atoms_that_moved_over_0.15_angstrom": {"N1": [6.35, 2.17, 5.52], "N4": [8.81, 1.11, 1.45], "N19": [9.69, 2.28, 9.83], "N24": [7.95, 9.45, 3.19], "N26": [0.18, 0.29, 3.69], "N27": [5.98, 10.69, 1.25], "N30": [10.86, 2.95, 3.39], "N31": [6.92, 5.35, 3.8], "N41": [6.01, 7.14, 7.4], "N44": [8.6, 3.58, 4.58], "N48": [7.13, 2.26, 10.29], "N51": [6.89, 2.14, 2.63], "N53": [7.7, 5.51, 6.64], "N54": [7.08, 10.47, 5.81], "N55": [6.09, 4.66, 8.79], "N57": [9.7, 5.71, 4.83], "N59": [4.78, 3.42, 3.61], "N64": [9.27, 1.46, 5.51], "Si65": [6.07, 5.4, 7.23], "Si68": [9.8, 9.46, 3.12], "Si75": [6.4, 10.47, 7.4], "Si78": [8.69, 3.46, 10.6], "Si80": [7.11, 1.29, 1.22], "Si81": [8.42, 1.28, 9.16], "Si90": [7.72, 7.21, 7.06], "Si92": [7.68, 1.24, 6.07], "Si93": [7.16, 9.15, 4.75], "Si96": [10.09, 2.93, 5.02], "Si100": [8.1, 5.13, 5.04], "Si107": [6.97, 9.3, 1.72], "Ir112": [8.8, 2.55, 2.92]}}, {"charge": "−1", "unpaired_electrons": 0, "carriers": "on or beside the defect", "lowest_of_the_charges_tried_at_fermi_levels": "above 1.47 eV and below 3.04 eV", "formation_energy_in_r2scan_ev": 6.01, "correction_included_in_hse06_ev": 0.03, "bonds_of_the_added_Ir": "N at 1.97, N at 1.98, N at 2.10, N at 2.10, N at 2.16 Å", "other_minima": [{"uncorrected_energy_over_this_in_hse06_ev": 0.05, "unpaired_electrons": 0}, {"uncorrected_energy_over_this_in_hse06_ev": 1.06, "unpaired_electrons": 2}], "unpaired_electrons_tried_in_either_method": [0, 2, 4], "starts": {"HSE06": 3, "r²SCAN": 26}, "largest_force_ev_per_angstrom": 0.006, "relaxed_positions_of_atoms_that_moved_over_0.15_angstrom": {"N1": [6.26, 2.09, 5.54], "N4": [8.8, 1.06, 1.43], "N24": [7.95, 9.46, 3.19], "N26": [0.21, 0.29, 3.68], "N27": [5.96, 10.69, 1.24], "N30": [10.85, 2.99, 3.43], "N31": [6.95, 5.36, 3.8], "N41": [6.01, 7.14, 7.4], "N44": [8.48, 3.51, 4.76], "N48": [7.11, 2.26, 10.29], "N51": [6.9, 2.08, 2.66], "N53": [7.72, 5.54, 6.64], "N54": [7.08, 10.48, 5.82], "N55": [6.09, 4.65, 8.79], "N57": [9.71, 5.76, 4.84], "N59": [4.79, 3.42, 3.6], "Si65": [6.09, 5.4, 7.23], "Si68": [9.8, 9.48, 3.11], "Si78": [8.69, 3.47, 10.62], "Si80": [7.12, 1.28, 1.23], "Si81": [8.41, 1.29, 9.16], "Si90": [7.72, 7.23, 7.06], "Si92": [7.67, 1.27, 6.05], "Si93": [7.16, 9.17, 4.75], "Si96": [10.0, 2.93, 5.05], "Si100": [8.13, 5.1, 5.04], "Si107": [6.96, 9.31, 1.72], "Ir112": [8.8, 2.51, 2.94]}}, {"charge": "−2", "unpaired_electrons": 1, "carriers": "on or beside the defect", "formation_energy_in_r2scan_ev": 8.38, "correction_included_in_hse06_ev": 0.43, "bonds_of_the_added_Ir": "N at 2.01, N at 2.02, N at 2.11, N at 2.24, N at 2.47 Å", "atoms_with_most_spin": [{"atom": "Ir112", "spin": 0.54}, {"atom": "N4", "spin": 0.17, "from_the_added_atom_angstrom": 2.2, "bonds": "Si at 1.66, Si at 1.72, Ir at 2.24 Å"}, {"atom": "N44", "spin": 0.11, "from_the_added_atom_angstrom": 3.1, "bonds": "Si at 1.67, Si at 1.73, Si at 1.83 Å"}], "unpaired_electrons_tried_in_either_method": [1, 3], "starts": {"HSE06": 1, "r²SCAN": 29}, "largest_force_ev_per_angstrom": 0.026, "relaxed_positions_of_atoms_that_moved_over_0.15_angstrom": {"N4": [8.7, 0.86, 1.32], "N18": [9.56, -0.29, 9.49], "N19": [9.67, 2.23, 9.83], "N24": [7.97, 9.47, 3.18], "N27": [5.91, 10.73, 1.22], "N30": [10.88, 3.06, 3.46], "N33": [8.46, 4.87, 9.67], "N40": [5.72, 8.13, 1.95], "N44": [8.43, 3.35, 5.78], "N48": [6.96, 2.46, 10.44], "N51": [6.98, 2.06, 2.72], "N59": [4.77, 3.41, 3.57], "N64": [9.31, 1.34, 5.1], "Si78": [8.54, 3.39, 10.55], "Si79": [7.69, 5.21, 2.21], "Si80": [7.06, 1.35, 1.2], "Si81": [8.89, 1.12, 8.82], "Si82": [0.0, 0.48, 5.29], "Si89": [5.81, 2.04, 3.87], "Si96": [9.96, 3.0, 5.05], "Si107": [6.99, 9.4, 1.7], "Ir112": [8.94, 2.43, 2.9]}}, {"charge": "−3", "unpaired_electrons": 0, "carriers": "on or beside the defect", "lowest_of_the_charges_tried_at_fermi_levels": "above 3.04 eV", "formation_energy_in_r2scan_ev": 10.55, "correction_included_in_hse06_ev": 1.11, "bonds_of_the_added_Ir": "N at 2.02, N at 2.04, N at 2.09, N at 2.34 Å", "other_minima": [{"uncorrected_energy_over_this_in_hse06_ev": 0.15, "unpaired_electrons": 0}], "unpaired_electrons_tried_in_either_method": [0, 2, 4], "starts": {"HSE06": 2, "r²SCAN": 22}, "largest_force_ev_per_angstrom": 0.019, "relaxed_positions_of_atoms_that_moved_over_0.15_angstrom": {"N4": [8.43, 0.48, 1.12], "N18": [9.66, -0.34, 9.41], "N19": [9.57, 2.14, 9.94], "N21": [2.84, 10.22, 1.36], "N24": [8.04, 9.53, 3.17], "N27": [5.83, 10.8, 1.2], "N30": [10.93, 3.1, 3.44], "N32": [0.92, 1.21, 0.98], "N33": [8.45, 4.86, 9.66], "N40": [5.69, 8.18, 1.93], "N44": [8.43, 3.37, 5.91], "N48": [6.91, 2.52, 10.48], "N50": [3.88, 1.67, 1.33], "N51": [7.03, 2.02, 2.76], "N59": [4.78, 3.41, 3.56], "N64": [9.3, 1.39, 5.06], "Si67": [8.45, 9.03, 9.35], "Si72": [2.59, 0.76, 0.57], "Si77": [4.52, 0.2, 2.03], "Si78": [8.51, 3.4, 10.59], "Si79": [7.69, 5.21, 2.22], "Si80": [6.97, 1.42, 1.19], "Si81": [8.93, 1.07, 8.81], "Si82": [-0.02, 0.51, 5.29], "Si84": [9.88, 0.81, 0.3], "Si88": [5.5, 6.91, 0.87], "Si89": [5.81, 2.03, 3.87], "Si96": [9.92, 3.09, 5.02], "Si104": [0.76, 1.65, 2.78], "Si107": [7.31, 9.84, 1.56], "Ir112": [8.98, 2.47, 3.01]}}]}